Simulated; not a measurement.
{"formula": "SrPt2Ge2", "space_group": "I4/mmm", "property": "plasma frequency and Fermi velocity", "method": {"name": "r²SCAN", "program": "The DFT code and BoltzTraP2 26.3.1", "known_error": "In our tests on 28 metals, its plasma frequencies missed the measured ones by 13% in the median and were mostly too high, most of all in the magnets Fe and FeSn, at 1.7 and 2.6 times the measured."}, "notes": ["BoltzTraP2 interpolated the bands from 198 irreducible k-points. The sums over the Fermi surface are at 300 K, without spin–orbit coupling. The plasma frequency is Drude's, unscreened. All electrons are taken to have one mean free path λ, which isn't calculated. Correlations that make electrons heavier are left out."], "values": {"plasma_frequency_eV": 4.83, "rms_fermi_velocity_1e5_m_per_s": 6.13, "resistivity_times_mean_free_path_1e-16_ohm_m2": 13.4, "lowest_plasma_frequency_eV": 3.0, "highest_plasma_frequency_eV": 5.52, "resistivity_times_mean_free_path_along_best_axis_1e-16_ohm_m2": 10.1, "resistivity_times_mean_free_path_along_worst_axis_1e-16_ohm_m2": 38.5}, "structure": {"cell": {"a": 4.403, "c": 30.758}, "sites": [["Sr", "2a", 0, 0, 0], ["Sr", "4e", 0, 0, 0.3319], ["Pt", "4e", 0, 0, 0.2097], ["Pt", "8g", 0, 0.5, 0.0844], ["Ge", "4d", 0, 0.5, 0.25], ["Ge", "4e", 0, 0, 0.1268], ["Ge", "4e", 0, 0, 0.4548]], "relaxed_in": "r²SCAN", "starting_structure": "a calculated one from the Materials Cloud three-dimensional crystals database, as copied in the data set Massive Atomic Diversity"}, "ground_state": {"method": "r²SCAN", "program": "dft", "energy_above_hull_meV_per_atom": 33, "magnetic_order": "none"}, "notes_on_the_results": {"notes": ["The plasma frequency is 5.52 eV in the ab plane and 3.00 along c, with a root mean square of 4.83. On their own k-mesh, these sums have 0.47 states per eV and atom at the Fermi level.", "The resistivity times λ is 10.1 × 10⁻¹⁶ Ω m² in the ab plane and 38.5 along c, with a harmonic mean of 13.4.", "The remaining notes are on the crystal's structure and ground state.", "The crystal lies 33 meV per atom above another structure of this formula, one built by analogy with a form of CaPt₂Ge₂, in space group P2_1/c."]}, "run_times": {"this_property": ["r²SCAN single point with band energies, 5 runs (15 atoms, 243 k-points): from 8 s (bands at 35 k-points) to 45 s (bands at 320 k-points) on 16 vCPUs (AMD EPYC), summing to 2.3 min.", "BoltzTraP2, band interpolation and Boltzmann transport, 3 runs (15 atoms, 10 bands): from 6 s (35 irreducible k-points) to 6 s (198 irreducible k-points) on 4 vCPUs (AMD EPYC), summing to 18 s.", "Together these used 38 vCPU-minutes."]}}